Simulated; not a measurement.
{"subject": "a clean grain boundary", "material": "SnO2 (rutile)", "boundary": "Σ5 (210)[001] symmetric tilt boundary", "method": "Plane-wave PAW DFT in our DFT code, at 0 K, without vibrations or spin–orbit coupling. The cell is a periodic bicrystal of 84 atoms, with two equivalent boundaries about 15 Å apart. r²SCAN relaxed its atoms (to 0.01 eV/Å, from a shaken start in place of the program's test for saddles) and its third vector, with the other two held at r²SCAN's bulk lattice. The boundary's energy is the bicrystal's excess over the perfect crystal, on the same k-points in the plane. The work of separation is the energy to part one boundary into two faces in the same repeat, so it has no plastic work and no larger reconstruction. The faces are as the cut leaves them, and may keep part of the boundary. r²SCAN relaxed the faces on a coarser mesh, and their energy is on the bicrystal's. The values in HSE06 and PBEsol are single points on r²SCAN's structures, scaled evenly to each method's own bulk volume. The bicrystal's mesh has 12 k-points (8 in HSE06), a Gaussian smearing of 0.01 eV is extrapolated to none, and the smooth cutoff's middle is 540 eV in r²SCAN, 510 eV in HSE06 and 510 eV in PBEsol. The search for lower electronic states was on for these energies.", "search": "Potentials only proposed the structures. 4,689 trials, many with annealing, varied the grains' slide and the boundary's number of atoms, in repeats of up to 2 coincidence cells, at the crystal's own composition. Most ran on the learned potential NEP89, and the learned potential PET-MAD ranked the best. The first two searches, which were independent, did not end on the same energy. r²SCAN relaxed 3 candidates, and this is the lowest that ended soundly, or the simplest within 0.003 J/m² plus 0.7% of it. The cut is the weakest that the potential found among 24 flat and wavy ones, with the two weakest compared in r²SCAN.", "lab_check": "Too few measurements could be compared to pass or fail our energies of oxides' boundaries. The mean error of r²SCAN was 0.83 J/m² for 2 loosely measured polycrystals, MgO and Al₂O₃ (45% of their size). Two or three ordered boundaries stood for each.", "our_tests": "These are of samples from all our crystals. Of 62 boundaries searched again, about three times as long and from other seeds, 4 fell by 3 to 5% in energy and no other by over 1%. In 30, grains 1.7 times as thick changed the energy by 1.3% on average (at most 6.5%), and the excess volume by 0.03 Å (10% of its mean). Relaxing 13 again, with no symmetry and the program's own tolerances and test for saddles, left 12 within 0.5%, while one grain of the other transformed. On six, VASP's r²SCAN was within 3% of our DFT code's in the work of separation, and in the energy within 4%, or 0.003 J/m² for a twin of 0.02.", "doubts": ["Its work of separation is an upper bound, as a larger repeat or a further search may find a weaker cut.", "Some of these results are doubtful; see the notes after them."], "geometry": {"relation": "The upper grain is the lower one turned by 180° about the boundary's normal.", "disorientation_deg": 36.9, "lower_grain's_directions": {"x": "[001]", "y": "[1-20]"}, "r²SCAN_lattice_constants_A": [4.76, 4.76, 3.201], "in_series": ["symmetric tilt about [001], at 53.1° (the tilt angle, which is 0° on (100))", "twins by 180° about the boundary's normal"]}, "boundary_energy_J_m2": {"r²SCAN": 1.432, "HSE06": 1.447, "PBEsol": 1.253}, "work_of_separation_J_m2": {"r²SCAN": 1.68, "HSE06": 1.4, "PBEsol": 1.45}, "agreement": "The methods agree on the sign of the boundary's energy, and span 14% of r²SCAN's value. The methods agree on the sign of the work of separation, and span 17% of r²SCAN's value.", "r²SCAN_plain_faces": {"about": "r²SCAN relaxed the perfect crystal's slab, 14 Å thick or more and in its smallest repeat, at the flat cut on this plane that the potential found weakest. Where the grains' planes differ, it's the mean of their two slabs. Those faces may be polar, and then lie far above the reconstructed ones that a real crystal would have. The work to those faces is the work of that cleaving less the boundary's energy.", "work_of_cleaving_the_perfect_crystal_J_m2": 3.16, "work_of_separation_to_those_faces_J_m2": 1.73}, "r²SCAN_form": {"about": "A bond joins unlike atoms within 2.58 Å, so any between like atoms go uncounted. An atom is disturbed if its nearest shells, of twelve or more atoms, lie, as a root mean square, over a tenth of the shortest bond from their places in either grain. A hole's radius is the distance from its middle to the nearest nucleus. Counts are for one boundary.", "excess_volume_A3_per_A2": 0.12, "repeat_in_coincidence_cells": 1, "repeat's_area_A2": 34.1, "the_boundary's_plane_is": "no mirror or glide plane", "disturbed_atoms_per_nm2": 58.7, "net_bonds_missing_per_nm2": 0.0, "bonds_cut_in_separation_per_nm2": 11.7, "shortest_distances_A": {"bicrystal": {"O–O": 2.55, "O–Sn": 2.0, "Sn–Sn": 3.2}, "bulk": {"O–O": 2.61, "O–Sn": 2.06, "Sn–Sn": 3.2}}, "roomiest_hole's_radius_A": {"bicrystal": 2.26, "bulk": 1.9}}, "r²SCAN_sites": {"about": "The 12 most disturbed of the boundary's unlike sites, and then the bulk's.", "columns": ["element", "height_over_the_boundary_A", "in_each_repeat", "bonds", "shortest_bond_A", "mean_bond_A", "voronoi_volume_A3", "bader_charge_e"], "rows": [["O", -0.36, 1, 3, 2.01, 2.12, 14.9, -1.29], ["O", 0.13, 1, 3, 2.0, 2.11, 15.0, -1.27], ["O", 1.49, 1, 3, 2.02, 2.15, 15.1, -1.29], ["O", -0.51, 1, 3, 2.03, 2.13, 14.4, -1.29], ["Sn", -1.64, 1, 6, 2.0, 2.07, 9.0, 2.6], ["O", -2.52, 1, 3, 2.04, 2.06, 12.5, -1.31], ["Sn", -0.39, 1, 6, 2.0, 2.1, 9.5, 2.57], ["O", 2.57, 1, 3, 2.04, 2.06, 12.5, -1.31], ["Sn", 0.66, 1, 6, 2.03, 2.09, 9.4, 2.57], ["O", -2.8, 1, 3, 2.05, 2.08, 14.6, -1.29], ["Sn", 2.88, 1, 6, 2.02, 2.08, 9.2, 2.58], ["O", 1.51, 1, 3, 2.03, 2.04, 13.0, -1.3], ["Sn", "bulk", null, 6, 2.06, 2.06, 9.0, 2.63], ["O", "bulk", null, 3, 2.06, 2.06, 13.6, -1.31]]}, "band_edges_eV": {"about": "The bicrystal's levels are of its sampled k-points alone, which can miss their extremes by tenths of an eV, and a level within about 0.05 eV of an edge can't be told from it. The grains' edges are the perfect crystal's, aligned by the potentials at the atoms in their middles, and where the grains differ, the edge nearer to midgap is taken, and their offset alone narrows the cell's gap. A level beyond its edge, or a gap wider than the crystal's, comes from that sampling or the thin grains, and means only that no level was found in the gap there.", "r²SCAN": {"gap": 1.64, "the_perfect_crystal's_gap": 1.78, "highest_filled_level_over_the_valence_edge": -0.02, "lowest_empty_level_over_the_conduction_edge": -0.1, "upper_grain's_edges_over_the_lower's": 0.05}, "HSE06": {"gap": 2.77, "the_perfect_crystal's_gap": 2.93, "highest_filled_level_over_the_valence_edge": -0.01, "lowest_empty_level_over_the_conduction_edge": -0.12, "upper_grain's_edges_over_the_lower's": 0.05}, "PBEsol": {"gap": 0.86, "the_perfect_crystal's_gap": 0.92, "highest_filled_level_over_the_valence_edge": -0.03, "lowest_empty_level_over_the_conduction_edge": -0.04, "upper_grain's_edges_over_the_lower's": 0.05}}, "r²SCAN_other_forms": [{"repeat_in_coincidence_cells": 1, "boundary_energy_J_m2": 1.571, "excess_volume_A3_per_A2": 0.19}, {"repeat_in_coincidence_cells": 1, "boundary_energy_J_m2": 2.009, "excess_volume_A3_per_A2": 1.08}], "r²SCAN_structure": {"about": "The relaxed bicrystal, in Cartesian Å. One boundary lies at z = 15.02, and the other at about 1.", "cell": [[3.201, 0.0, 0.0], [0.0, 10.643, 0.0], [-1.366, 4.285, 30.049]], "atoms": ["Sn 0.75 2.31 0.68", "O 2.91 6.33 1.21", "O 1.26 0.55 1.70", "Sn 1.46 7.61 1.73", "O 2.22 3.08 1.85", "O 3.09 8.75 2.28", "Sn 3.02 10.66 2.99", "O 1.55 6.83 3.68", "O 0.10 1.84 3.86", "Sn 1.72 3.16 3.91", "O 0.10 4.45 4.14", "O 1.48 10.13 4.14", "Sn -0.02 6.38 4.92", "O -0.04 8.30 5.69", "O 1.64 2.67 5.92", "Sn 1.57 9.55 6.11", "O 1.59 5.89 6.16", "O -0.02 10.82 6.46", "Sn 0.03 2.14 7.09", "O 0.01 4.07 7.84", "O 1.58 8.94 8.05", "Sn 1.60 5.32 8.18", "O 1.62 1.70 8.32", "O -0.01 6.57 8.53", "Sn -0.03 8.50 9.28", "O 0.02 10.47 9.90", "O 1.61 4.75 10.21", "Sn 1.63 11.74 10.26", "O 1.56 7.97 10.45", "O 0.04 2.34 10.68", "Sn 0.02 4.26 11.44", "O 1.72 11.16 12.22", "O -0.10 6.20 12.23", "Sn 1.48 7.49 12.46", "O -0.10 8.80 12.51", "O 1.65 3.81 12.69", "Sn 0.18 10.63 13.38", "O 0.11 12.53 14.09", "O 0.98 7.56 14.51", "Sn 1.74 3.03 14.64", "O 1.94 10.09 14.67", "O 0.29 4.31 15.16", "Sn 2.46 8.33 15.69", "O 1.20 12.67 16.52", "O 2.41 6.49 16.53", "O 0.83 8.86 16.89", "Sn 0.80 5.29 16.96", "O -0.77 4.16 17.59", "Sn -0.54 12.79 17.90", "O -0.66 10.79 18.36", "O 0.88 6.06 18.84", "Sn 0.91 9.57 18.87", "O 1.00 13.05 19.19", "O -0.70 8.36 19.33", "Sn -0.71 6.41 20.06", "O -0.68 4.44 20.68", "O 0.92 10.26 20.83", "Sn 0.93 3.20 21.11", "O 0.90 6.82 21.28", "O -0.67 12.62 21.54", "Sn -0.68 10.64 22.10", "O -0.68 8.69 22.76", "O 0.92 3.89 23.06", "Sn 0.92 7.46 23.21", "O 0.92 11.03 23.35", "O -0.68 6.23 23.65", "Sn -0.68 4.29 24.32", "O -0.69 12.95 24.87", "O 0.94 8.11 25.13", "Sn 0.91 11.73 25.30", "O 0.92 4.67 25.59", "O -0.69 10.49 25.73", "Sn -0.65 8.52 26.36", "O -0.67 6.57 27.08", "O 0.84 12.52 27.23", "Sn 0.92 5.36 27.55", "O 0.96 8.87 27.57", "O -0.71 4.14 28.05", "Sn -0.82 12.78 28.51", "O -0.60 10.77 28.83", "Sn 1.03 9.64 29.46", "O 1.00 6.06 29.53", "O -0.58 8.44 29.89", "O 0.63 12.90 29.90"]}, "notes_on_the_results": {"doubts": ["The grains are distorted even in their middles (an atom's neighbours lie up to 0.14 Å from their places), so the two boundaries interact. ", "Its other forms may differ from it only in their grains' thickness."]}, "run_times": ["search for the boundary's low forms, on the learned potential NEP89 (in LAMMPS) and the learned potential PET-MAD, 4 runs: 1,034 to 1,317 s each on 16 vCPUs (AMD EPYC).", "r²SCAN relaxation of the bulk, in our DFT code (6 atoms): 7 s on 16 vCPUs (AMD EPYC).", "r²SCAN relaxation of one form of the boundary, with single points of it and of the perfect crystal, in our DFT code, 3 runs (84 to 90 atoms): 69 to 205 s each on 16 vCPUs (AMD EPYC, Intel Xeon).", "r²SCAN single points of the bicrystal and the perfect crystal, in our DFT code, 3 runs (84 to 90 atoms): 17 to 23 s each on one H100.", "search for the weakest cut, on the learned potential PET-MAD (84 atoms): 119 s on 16 vCPUs (AMD EPYC).", "r²SCAN relaxation and single point of the cleaved cell, in our DFT code, 3 runs (42 to 84 atoms): 14 to 27 s each on one H100.", "HSE06 relaxation of the bulk, in our DFT code (6 atoms): 44 s on 16 vCPUs (AMD EPYC).", "HSE06 single points of the bicrystal and the perfect crystal, in our DFT code (84 atoms): 51 s on one H100.", "HSE06 single point of the cleaved cell, in our DFT code (84 atoms): 34 s on one H100.", "PBEsol relaxation of the bulk, in our DFT code (6 atoms): 8 s on 16 vCPUs (AMD EPYC).", "PBEsol single points of the bicrystal and the perfect crystal, in our DFT code (84 atoms): 19 s on one H100.", "PBEsol single point of the cleaved cell, in our DFT code (84 atoms): 11 s on one H100.", "search for the perfect crystal's weakest flat cut, on the learned potential PET-MAD (42 atoms): 113 s on 8 vCPUs (AMD EPYC)."]}